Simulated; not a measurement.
{"formula": "Rb2TiO3", "space_group": "Cmcm", "property": "orbital make-up of the electronic states", "method": {"name": "r²SCAN, with Löwdin's projections of the states", "program": "our DFT code", "known_error": "In our tests on 61 crystals, our DFT code and VASP agreed within 0.05 eV on a centre and 1 point on a share nine times in ten, but another choice of orbitals often changes a share by 10 to 60% of itself, and typically moves a centre by 0.1 eV, or by 0.3 for an early metal's d and 0.7 for a metal's p."}, "notes": ["Our DFT code projects the states on free atoms' orbitals, made orthogonal by Löwdin's method, and our own script averages over energy, so counts and shares are approximate.", "A shell's centre is the mean energy of the middle 80% of its filled states, over all its element's atoms, and its marks are the means around their 10% and 90% points. Its count includes its share of the bonds, so a formally empty shell has one too.", "What a shell has below the lowest energy that is counted, as in the 2s bands of N, O and F, is left out, so its count can be short.", "Energies are from the valence-band top, and states are counted down to −12 eV, or −17 for Rb 4p. A shell may have gaps between its marks, so its centre is a mean and needn't be a level. Weight in a distant band can pull a mark far out, and the centre too.", "The shares of the highest filled and the lowest empty state are means over any states that are degenerate with them. Those within 0.3 eV can differ, since a flatter band nearby can outweigh that state.", "The rest of the states lies in shells that aren't named, such as most elements' outer s, or in no orbital, as between the atoms. Most metals' empty p shells aren't projected on, so their neighbours' counts and shares take in part of that weight.", "These states are calculated without spin–orbit coupling, which would split Rb 4p.", "The remaining notes are on the crystal's structure and ground state.", "In a wide-gap oxide of Ti, V, Nb, Ta, Mo or W, the gap in r²SCAN is typically 0 to 15% below the measured edge of absorption, by our tests."], "structure": {"cell": {"a": 10.479, "b": 7.288, "c": 5.482}, "sites": [["Rb", "8g", 0.1618, 0.1496, 0.25], ["Ti", "4c", 0, 0.581, 0.25], ["O", "4c", 0, 0.8234, 0.25], ["O", "8e", 0.3795, 0, 0]], "relaxed_in": "r²SCAN", "starting_structure": "a calculated one from the Open Quantum Materials Database"}, "values": {"filled_shells": {"Rb 4p": {"electrons_per_atom": 6.0, "centre_eV": -9.66, "lower_mark_eV": -10.2, "upper_mark_eV": -9.2}, "Ti 3d": {"electrons_per_atom": 2.1, "centre_eV": -2.19, "lower_mark_eV": -2.9, "upper_mark_eV": -1.2}, "O 2p": {"electrons_per_atom": 5.0, "centre_eV": -1.43, "lower_mark_eV": -2.7, "upper_mark_eV": -0.3}}, "shares_within_0.3_eV_of_the_valence_band_top_percent": {"O 2p": 96, "Ti 3d": 1, "the rest": 3}, "shares_within_0.3_eV_of_the_conduction_band_bottom_percent": {"Ti 3d": 78, "O 2p": 13, "the rest": 9}, "shares_of_the_highest_filled_state_percent": {"O 2p": 97, "Ti 3d": 2, "the rest": 2}, "shares_of_the_lowest_empty_state_percent": {"Ti 3d": 74, "O 2p": 11, "the rest": 15}}, "ground_state": {"method": "r²SCAN", "program": "our DFT code", "energy_above_hull_meV_per_atom": 0, "magnetic_order": "none"}, "notes_on_the_results": {"notes": ["The highest energy at which Rb 4p holds most of the states is −9.11 eV, and the next band begins 5.95 eV above that."]}, "run_times": {"this_property": ["Our DFT code, r²SCAN single point with density of states (12 atoms, 5×5×5 k-mesh, 10×10×10 k-mesh for the density of states): 15 s on 16 vCPUs (Intel Xeon)."]}}